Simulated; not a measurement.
{"material": "amorphous Sb₅₅Sn₇Se₃₈", "family": "selector and phase-change alloys", "design": {"base": "Sb", "second": "Se", "second_percent": 38, "third": "Sn", "third_percent": 7, "fourth": null, "fourth_percent": 0}, "nominal_atomic_percent": {"Sb": 55.0, "Se": 38.0, "Sn": 7.0}, "method": "One cell of this glass, which learned potentials quenched from the melt and DFT then relaxed. One cell's values scatter about the glass's. The melts were cooled under a load, which was chosen to bring six trial glasses near their measured densities. So fast a quench leaves more disorder than a real glass has, and the composition may really crystallise or unmix. VASP then calculated the cells in r²SCAN+rVV10 at one k-point, without spin. A learned potential proposes how the ions follow a strain or a field, and directions in which it slides are pinned. That can leave one cell's modulus a fifth too high. The moduli are Voigt's averages, an upper bound. Neighbours are counted within 0.4 Å of the sum of their covalent radii but not across four-membered rings, and their means are over the atoms. The mean bond length averages each kind of bond's median. The formation energy is from the elements' crystals and molecules, with no correction. The electrons' responses are plain r²SCAN's. The spectrum is of independent electrons on a finer mesh, with the empty bands raised by HSE06's shift. Tauc's line is fitted where α is 100,000 to 400,000 per cm. The index is at 1550 nm, from that spectrum alone. The index leaves out the defects' absorption, below the Tauc gap or under 0.25 eV in r²SCAN. A nearly gapless cell's index can be a fifth from the others'.", "check_against_measurements": {"summary": "Against measurements on chalcogenide films and glasses, this method's mean error, and its root-mean-square error in a change, were: density 3% low and 4% (32 cases, and 1 with no value); Young's modulus 14% low and 20% (32 cases); index 7% high and 11% (18 cases); dielectric constant κ 4% high and 24% (8 cases, and 2 with no value); Tauc gap 22% low and 29% (27 cases). Over amorphous materials of all sorts, they were 1% high and 2% for 50 bond lengths, and 1% high and 13% for 53 coordination numbers. Between like materials the Tauc gap did no better than predicting no change. There were too few cases to judge dielectric constant κ. No formation energy or thermal conductivity was compared.", "properties": {"density": {"bar": "met", "least_change_taken_as_resolved": "10%"}, "Young's modulus": {"bar": "missed, with an error in a change of 20%, against a bar of 13% and 44% for predicting no change", "least_change_taken_as_resolved": "22%"}, "refractive index": {"bar": "missed, with an error in a change of 11%, against a bar of 3.5% and 22% for predicting no change", "least_change_taken_as_resolved": "13%"}, "mean bond length": {"bar": "missed, with an error in a change of 2.7% among films, against a bar of 2% and 22% for predicting no change", "least_change_taken_as_resolved": "4%"}, "mean coordination number": {"bar": "missed, with an error in a change of 13% (15% among films), against a bar of 10% and 69% for predicting no change", "least_change_taken_as_resolved": "17%"}}, "failed": {"Tauc gap, between like materials": "an error in a change of 29%, against a bar of 9% and 24% for predicting no change"}}, "atoms_in_the_cell": {"Sb": 54, "Se": 37, "Sn": 7}, "density_g_per_cm3": 5.769, "youngs_modulus_gpa": 28.495, "mean_coordination": 2.918, "mean_bond_length_angstrom": 2.787, "formation_energy_ev_per_atom": -0.092, "refractive_index": 4.925, "bulk_modulus_gpa": 23.083, "shear_modulus_gpa": 11.008, "hse06_gap_between_levels_at_gamma_ev": 0.608, "failures": ["It gave no response to a field. Its gap in r²SCAN is under 0.25 eV, which is too narrow for a finite field."], "structure_from_the_learned_potential": {"cubic_cell_side_angstrom": 14.156, "positions_angstrom": {"Sb": [[0.885, 3.996, 5.547], [4.568, 11.485, 6.579], [12.396, 1.185, 6.185], [12.873, 5.701, 6.59], [9.312, 2.51, 9.56], [7.34, 2.693, 2.464], [10.031, 11.202, 10.275], [4.26, 9.787, 1.241], [12.701, 0.108, 0.413], [5.863, 7.31, 7.58], [14.006, 10.261, 1.365], [1.768, 2.986, 9.642], [9.358, 2.021, 13.026], [6.705, 6.68, 2.169], [9.008, 3.2, 5.253], [8.005, 8.045, 9.311], [12.356, 1.591, 10.348], [7.196, 0.357, 11.86], [2.463, 1.689, 1.259], [13.975, 12.338, 5.631], [4.067, 0.289, 11.726], [11.061, 3.545, 7.255], [9.016, 12.773, 6.052], [5.875, 0.522, 4.413], [11.233, 10.438, 7.699], [6.72, 8.734, 0.063], [4.508, 3.126, 13.125], [0.284, 2.212, 13.601], [6.691, 9.59, 5.949], [4.011, 12.434, 3.91], [0.552, 10.514, 10.027], [12.393, 7.84, 2.663], [13.881, 5.283, 12.851], [1.015, 0.612, 11.307], [5.638, 10.614, 10.788], [9.936, 1.435, 1.664], [1.609, 6.513, 3.51], [1.344, 10.44, 4.102], [0.6, 12.929, 8.442], [0.489, 12.347, 13.412], [5.211, 4.603, 4.11], [2.084, 14.126, 5.26], [7.273, 2.648, 7.463], [3.717, 7.103, 5.392], [11.989, 11.956, 2.602], [1.605, 6.719, 9.395], [2.191, 7.771, 0.895], [9.075, 7.488, 4.858], [10.209, 7.761, 7.54], [2.549, 9.485, 6.962], [4.711, 12.664, 13.992], [4.381, 5.815, 0.488], [0.425, 0.698, 2.993], [6.652, 14.034, 7.122]], "Se": [[7.811, 12.045, 3.808], [4.389, 2.46, 5.42], [13.74, 7.824, 12.085], [7.634, 10.798, 8.798], [7.55, 5.601, 5.815], [12.697, 11.431, 11.453], [7.242, 11.964, 12.586], [11.383, 4.622, 12.417], [11.047, 9.85, 4.031], [13.707, 5.439, 1.281], [4.051, 8.665, 9.063], [4.32, 12.628, 9.799], [5.299, 8.687, 3.817], [10.051, 0.62, 4.737], [9.827, 8.96, 11.686], [13.105, 2.69, 3.932], [3.143, 4.331, 2.391], [10.413, 7.556, 0.815], [13.575, 5.106, 9.248], [0.036, 8.31, 4.922], [0.674, 1.999, 7.308], [11.148, 0.198, 12.281], [5.832, 1.485, 0.587], [10.161, 11.548, 0.69], [3.525, 10.591, 12.878], [4.09, 2.003, 9.097], [6.533, 3.627, 11.569], [2.282, 13.121, 1.128], [7.923, 4.671, 0.761], [8.554, 14.053, 9.7], [13.21, 8.961, 8.6], [2.973, 5.28, 11.124], [5.655, 7.292, 12.326], [12.203, 13.711, 8.721], [2.634, 5.328, 7.4], [8.793, 5.411, 9.687], [11.137, 5.864, 4.104]], "Sn": [[8.906, 9.669, 2.353], [8.119, 13.301, 1.384], [10.918, 4.783, 1.103], [11.621, 6.879, 10.366], [5.111, 4.507, 9.292], [8.085, 5.901, 12.265], [11.935, 9.421, 13.347]]}}, "structure_relaxed_by_dft": {"cubic_cell_side_angstrom": 14.378, "positions_angstrom": {"Sb": [[1.104, 4.102, 5.789], [4.627, 11.666, 6.733], [12.64, 1.303, 6.136], [13.392, 5.677, 7.064], [9.352, 2.311, 9.811], [7.498, 2.746, 2.73], [10.35, 11.25, 10.233], [4.337, 9.945, 1.386], [12.85, 14.361, 0.131], [5.913, 7.529, 7.732], [14.091, 10.452, 1.104], [1.988, 3.064, 9.647], [9.575, 1.874, 13.272], [6.668, 6.823, 2.33], [9.238, 3.344, 5.143], [8.214, 8.099, 9.513], [12.269, 1.954, 9.802], [7.204, 0.388, 12.295], [2.282, 1.601, 1.104], [14.131, 12.591, 5.629], [3.985, 0.361, 11.868], [11.446, 3.595, 7.47], [9.35, 13.003, 6.108], [6.046, 0.426, 4.502], [11.517, 10.385, 7.693], [6.784, 8.863, 0.202], [4.549, 2.998, 13.458], [0.127, 2.212, 13.637], [6.972, 9.984, 6.519], [4.162, 12.617, 4.017], [0.565, 10.686, 9.902], [12.545, 8.076, 2.669], [14.016, 5.491, 13.263], [1.058, 0.735, 11.375], [5.478, 10.834, 11.035], [10.011, 1.443, 1.691], [1.677, 6.625, 3.585], [1.374, 10.631, 4.328], [0.395, 13.149, 8.396], [0.39, 12.479, 13.397], [5.248, 4.501, 4.145], [2.115, 14.334, 5.248], [7.638, 2.57, 7.421], [3.857, 7.43, 5.422], [12.128, 12.158, 2.425], [1.94, 6.826, 9.587], [2.301, 7.914, 0.99], [9.257, 7.585, 4.946], [10.341, 7.778, 7.616], [2.523, 9.731, 6.854], [4.629, 12.894, 14.209], [4.439, 5.911, 0.578], [0.376, 0.726, 3.053], [6.936, 14.194, 7.185]], "Se": [[8.005, 12.23, 3.948], [4.429, 2.324, 5.406], [13.875, 7.971, 12.351], [7.685, 11.049, 8.861], [7.796, 5.596, 5.8], [12.859, 11.498, 11.407], [7.17, 12.205, 12.896], [11.535, 4.89, 12.652], [11.21, 10.116, 4.017], [13.847, 5.654, 1.462], [4.196, 8.714, 9.279], [4.299, 12.857, 9.945], [5.358, 8.946, 3.801], [10.374, 0.609, 4.787], [9.915, 9.016, 11.649], [13.504, 2.853, 4.044], [3.204, 4.395, 2.454], [10.474, 7.785, 0.815], [14.052, 5.167, 9.567], [0.017, 8.4, 4.842], [0.868, 2.003, 7.377], [11.213, 14.356, 12.48], [5.816, 1.365, 0.643], [10.198, 11.736, 0.66], [3.53, 10.747, 13.021], [4.356, 2.005, 9.307], [6.605, 3.635, 11.973], [2.09, 13.287, 1.013], [8.026, 4.743, 1.036], [8.629, 14.222, 10.155], [13.509, 8.98, 8.644], [3.153, 5.27, 11.309], [5.743, 7.505, 12.621], [12.216, 13.931, 8.649], [2.898, 5.432, 7.568], [8.864, 5.605, 10.069], [11.302, 6.114, 4.15]], "Sn": [[8.996, 9.918, 2.426], [8.21, 13.507, 1.503], [10.915, 5.037, 1.237], [11.835, 6.882, 10.632], [5.358, 4.519, 9.63], [8.085, 5.943, 12.653], [11.982, 9.577, 13.513]]}}, "run_times": ["melt and quench on a learned NEP in LAMMPS, and an anneal on PET-MAD-S 1.6, 6 runs (98 to 102 atoms): 691 to 968 s each on 4 vCPUs (Intel Xeon).", "r²SCAN+rVV10 relaxation in VASP, 6 runs (98 to 102 atoms): 429 to 2,747 s each on 16 vCPUs (AMD EPYC, Intel Xeon).", "a step, with no result, 4 runs: 77 to 7,512 s each on 16 vCPUs (AMD EPYC, Intel Xeon).", "r²SCAN+rVV10 elastic constants in VASP, 5 runs (98 to 102 atoms): 798 to 1,534 s each on 16 vCPUs (AMD EPYC, Intel Xeon).", "HSE06 levels in VASP, 4 runs (98 to 102 atoms): 175 to 244 s each on 16 vCPUs (AMD EPYC, Intel Xeon).", "r²SCAN optical spectrum in VASP, 4 runs (98 to 102 atoms): 369 to 436 s each on 16 vCPUs (AMD EPYC, Intel Xeon).", "r²SCAN+rVV10 elastic constants in VASP, with no result: 308 s on 16 vCPUs (AMD EPYC)."]}